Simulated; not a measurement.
{"formula": "Zr2Cr2Si2C", "space_group": "C2/m", "property": "orbital make-up of the electronic states", "method": {"name": "r²SCAN, with Löwdin's projections of the states", "program": "our DFT code", "known_error": "In our tests on 61 crystals, our DFT code and VASP agreed within 0.05 eV on a centre and 1 point on a share nine times in ten, but another choice of orbitals often changes a share by 10 to 60% of itself, and typically moves a centre by 0.1 eV, or by 0.3 for an early metal's d and 0.7 for a metal's p."}, "notes": ["Our DFT code projects the states on free atoms' orbitals, made orthogonal by Löwdin's method, and our own script averages over energy, so counts and shares are approximate.", "A shell's centre is the mean energy of the middle 80% of its filled states, over all its element's atoms, and its marks are the means around their 10% and 90% points. Its count includes its share of the bonds, so a formally empty shell has one too.", "Energies are from the Fermi level, and states are counted down to −17 eV. A shell may have gaps between its marks, so its centre is a mean and needn't be a level. Weight in a distant band can pull a mark far out, and the centre too.", "Densities of states are of both spins, and are converged to about 5%, except beside narrow peaks and in dips. Those at the Fermi level are averaged over about 0.1 eV, so beside a steep edge they take in its tail.", "The rest of the states lies in shells that aren't named, such as most elements' outer s, or in no orbital, as between the atoms. Most metals' empty p shells aren't projected on, so their neighbours' counts and shares take in part of that weight.", "The remaining notes are on the crystal's structure and ground state.", "r²SCAN puts the magnetic metals Cr, Fe and Co too low in energy beside many of their compounds, so one that has been made can seem unstable, most of all where that element is among its competing phases.", "r²SCAN can give a metal moments that are too large, or that the real one lacks, and can choose the wrong order."], "structure": {"cell": {"a": 10.231, "b": 3.652, "c": 6.574, "beta": 124.7}, "sites": [["Zr", "4i", 0.4308, 0, 0.7061], ["Cr", "4i", 0.2086, 0, 0.0858], ["Si", "4i", 0.1393, 0, 0.6652], ["C", "2a", 0, 0, 0]], "relaxed_in": "r²SCAN", "starting_structure": "a calculated one from the Alexandria database"}, "values": {"filled_shells": {"Zr 4d": {"electrons_per_atom": 3.0, "centre_eV": -2.73, "lower_mark_eV": null, "upper_mark_eV": -0.5}, "Cr 3d": {"electrons_per_atom": 5.2, "centre_eV": -2.43, "lower_mark_eV": -5.1, "upper_mark_eV": -0.6}, "Si 3p": {"electrons_per_atom": 3.0, "centre_eV": -3.69, "lower_mark_eV": -6.5, "upper_mark_eV": -1.8}, "C 2p": {"electrons_per_atom": 3.2, "centre_eV": -3.97, "lower_mark_eV": -5.3, "upper_mark_eV": -2.3}}, "states_at_the_fermi_level_per_eV_per_atom": 0.42, "mean_states_per_eV_per_atom_in_ranges_from_the_fermi_level": {"−1.5 to 0 eV": 0.55, "−0.3 to 0 eV": 0.5, "0 to 0.3 eV": 0.52, "0 to 1.5 eV": 0.65}, "shares_at_the_fermi_level_percent": {"Cr 3d": 50, "Zr 4d": 36, "Si 3p": 7, "C 2p": 2, "the rest": 5}, "states_at_the_fermi_level_per_eV_per_atom_of_its_element": {"Zr 4d": 0.54, "Cr 3d": 0.73, "Si 3p": 0.11, "C 2p": 0.055}}, "ground_state": {"method": "r²SCAN", "program": "our DFT code", "energy_above_hull_meV_per_atom": 68, "magnetic_order": "antiferromagnetic"}, "notes_on_the_results": {"notes": ["Part of Zr 4d lies far down, among the s bands, which pull its lower mark down to −7.3 eV, so that isn't given as a value.", "Within 1.5 eV of the Fermi level the density of states, per eV and atom and averaged over about 0.1 eV, is highest (1.16) at −1.45 eV. It stays above half of that from −1.93 to −1.23 eV, which reaches beyond those 1.5 eV. Within 1.5 eV of the Fermi level it is lowest (0.39) at −0.90 eV."]}, "run_times": {"this_property": ["Our DFT code, r²SCAN single point with density of states (14 atoms, 400 k-points, 2,527-point k-mesh for the density of states, spin-polarised): 2.6 min on 16 vCPUs (AMD EPYC)."]}}